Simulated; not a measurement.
{"formula": "Ti3WNi2", "space_group": "P4/mmm", "property": "Bader charges", "method": {"name": "r²SCAN, with Bader's analysis of the density", "program": "our DFT code", "known_error": "In our tests on over 100 crystals, our DFT code's and VASP's mean charges of an element differed by 0.01 e in the median, and by about 0.3 e at most, in perchlorates, where our DFT code's match a calculation with all the electrons."}, "notes": ["Sites are numbered by element in the order of the structure's list, and are given only where an element's atoms differ by 0.05 e or more.", "A Bader charge is not an oxidation state: in a salt it's usually smaller, and in an alloy it also counts how the atoms share the space.", "Our own script averages the atoms' charges, and gives any maximum of the density on a bond between two like atoms of a non-metal or metalloid to those atoms.", "Electrons between the atoms, as in an electride, count as an atom's unless the density has a maximum there.", "The values leave out spin–orbit coupling."], "structure": {"cell": {"a": 3.106, "c": 8.874}, "sites": [["Ti", "1a", 0, 0, 0], ["Ti", "2g", 0, 0, 0.3272], ["W", "1d", 0.5, 0.5, 0.5], ["Ni", "2h", 0.5, 0.5, 0.1528]], "relaxed_in": "r²SCAN", "starting_structure": "a calculated one from the Alexandria database"}, "values": {"mean_charges_e": {"Ti": 1.26, "W": -1.29, "Ni": -1.25}, "charges_of_unlike_sites_e": {"Ti1": 1.33, "Ti2": 1.23}, "mean_basin_volumes_Å3": {"Ti": 10.1, "W": 21.3, "Ni": 17.0}}, "ground_state": {"method": "r²SCAN", "program": "our DFT code", "energy_above_hull_meV_per_atom": 67, "magnetic_order": "none"}, "run_times": {"this_property": ["Our DFT code, r²SCAN single point with Bader charges (6 atoms, 968 k-points): 21 s on 4 vCPUs (AMD EPYC)."]}}